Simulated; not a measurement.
{"formula": "LaIr6Ge6", "space_group": "P6/mmm", "property": "electric field gradients and quadrupole couplings", "method": {"name": "r²SCAN", "program": "dft", "known_error": "These runs use's own PAW data, which differ from the ground state's."}, "notes": ["The gradients are for atoms at rest. Vzz is the tensor's principal value of largest size. A coupling is the size of eQVzz/h, for the isotope's tabulated quadrupole moment Q (Stone, IAEA, INDC(NDS)-0833, 2021). A site's number counts its element's sites in the structure's order.", "Spin–orbit coupling is left out, which can move the gradients at and beside Ir. In our tests it moved some heavy elements' by next to nothing, and Bi's in Bi₂Se₃ by over half."], "caution": "Some of these results are doubtful; see the notes after them.", "values": {"sites": {"La": {"Vzz_1e21_V_per_m2": -7.6, "asymmetry": 0.0, "isotope": "139La", "quadrupole_coupling_size_MHz": 37.9, "highest_NQR_line_MHz": 8.11}, "Ir": {"Vzz_1e21_V_per_m2": 6.56, "asymmetry": 0.08, "Vzz_axis": "along c", "isotope": "191Ir", "quadrupole_coupling_size_MHz": 129, "highest_NQR_line_MHz": 64.8}, "Ge1": {"Vzz_1e21_V_per_m2": -7.34, "asymmetry": 0.0, "isotope": "73Ge", "quadrupole_coupling_size_MHz": 34.8, "highest_NQR_line_MHz": 5.8}, "Ge2": {"Vzz_1e21_V_per_m2": -10.7, "asymmetry": 0.0, "isotope": "73Ge", "quadrupole_coupling_size_MHz": 50.5, "highest_NQR_line_MHz": 8.42}, "Ge3": {"Vzz_1e21_V_per_m2": -16.3, "asymmetry": 0.0, "isotope": "73Ge", "quadrupole_coupling_size_MHz": 77.3, "highest_NQR_line_MHz": 12.9}}}, "structure": {"cell": {"a": 5.56, "c": 7.959}, "sites": [["La", "1a", 0, 0, 0], ["Ir", "6i", 0.5, 0, 0.2544], ["Ge", "2c", "1/3", "2/3", 0], ["Ge", "2d", "1/3", "2/3", 0.5], ["Ge", "2e", 0, 0, 0.3472]], "relaxed_in": "r²SCAN", "starting_structure": "a guess, made by putting other elements into a known structure and scaling its cell"}, "ground_state": {"method": "r²SCAN", "program": "dft", "energy_above_hull_meV_per_atom": 203, "magnetic_order": "none"}, "notes_on_the_results": {"notes": ["At Ir, a coarser mesh of k-points changes the gradient by 7%.", "By Löwdin's projections in the DFT code, Ir's d orbitals hold 8.08 electrons, and dxy + dx²−y² − (dxz + dyz)/2 − dz² is −0.09, with z along the axis of Vzz. These counts move charge from anions to cations, so they compare only between sites with like neighbours, and to about 0.03 electron. A positive imbalance makes Vzz more positive, but uneven p orbitals, which aren't counted, often outweigh it.", "The gradient at Ir is less sure than the known error says.", "At La, Ge1, Ge2 and Ge3, a coarser mesh of k-points may change the gradient by up to a quarter, or by 0.04 × 10²¹ V/m² where it is small.", "The remaining notes are on the crystal's structure and ground state.", "Spin–orbit coupling takes the ground state's density of states at the Fermi level from 0.24 to 0.30 per eV per atom."]}, "run_times": {"this_property": ["r²SCAN single point with electric field gradients (13 atoms, 1,152 k-points): 51 s on 4 vCPUs (Intel Xeon).", "r²SCAN single point with electric field gradients on a coarser k-mesh as a check (13 atoms, 567 k-points): 26 s on 4 vCPUs (Intel Xeon).", "r²SCAN single point (13 atoms, 567 k-points): 21 s on 4 vCPUs (AMD EPYC).", "Together these used 6.5 vCPU-minutes."]}}